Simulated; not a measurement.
{"formula": "FeS6F2", "space_group": "P-1", "property": "relaxed structure and formation energy", "method": {"name": "r²SCAN+rVV10", "program": "dft", "known_error": "On crystals of molecules or chains in our tests, it missed measured formation enthalpies by 0.07 eV per atom and volumes by 3% on average. Its competing phases and elements may have used any of our builds. Put on one zero, their energies agreed within 0.13 meV per atom in nine of ten, but about one magnetic run in fifty ended in another state."}, "notes": ["The hull is built from a list of measured and predicted phases of these elements, in the same method. Most of those were relaxed by a learned potential and then loosely by DFT, which in a few left the potential's cell as it was.", "In our tests the cohesive energies of 22 transition metals missed by 0.4 eV per atom on average, and a compound carries its elements' errors in proportion.", "A label such as S1 counts that element's sites, in the structure's order.", "Our list of phases has no other structure of this formula, so none was compared.", "Its gap is called direct or indirect in the zone of the magnetic cell, which is twice as large as the crystal's primitive cell and folds its bands.", "Without a U, the gap in r²SCAN+rVV10 of a compound with moments on an open d shell can be several times too narrow.", "r²SCAN+rVV10 can choose the wrong magnetic order, or give one to a crystal that really has none."], "caution": "Some of these results are doubtful; see the notes after them.", "values": {"formation_energy_eV_per_atom": -0.634, "energy_above_hull_meV_per_atom": 212, "cohesive_energy_eV_per_atom": 3.43, "band_gap_eV": 1.23, "gap_is_direct": false, "least_direct_gap_eV": 1.32, "density_g_per_cm3": 2.86, "volume_Å3_per_atom": 18.49, "magnetic_order": "antiferromagnetic", "kind_of_order_is_decided_in_this_method": true, "net_moment_μB_per_formula_unit": 0.0, "dimensions_of_bonding": 1, "is_polar": false, "nearest_neighbours_Å": {"Fe–F": 1.88, "S–S": 2.05}, "neighbours": {"Fe": "4 F (2 at 1.88 and 2 at 2.56 Å, the nearest two 180° apart) and 2 S at 2.52 Å", "S1": "2 S at 2.05 and 2.10 Å (102° apart)", "S2": "2 S at 2.08 and 2.10 Å (103° apart) and 1 Fe at 2.52 Å", "S3": "2 S at 2.05 and 2.08 Å (103° apart)", "F": "2 Fe at 1.88 and 2.56 Å (111° apart)"}, "shortest_distances_of_other_pairs_Å": {"Fe–Fe": 3.67}, "lowest_mixture_of_other_formulas": [{"formula": "S", "share_of_atoms": 0.593}, {"formula": "FeF3", "space_group": "R-3c", "share_of_atoms": 0.296, "formation_energy_eV_per_atom": -2.641, "structure_is_from": "the Materials Project"}, {"formula": "FeS2", "space_group": "Pnnm", "share_of_atoms": 0.111, "formation_energy_eV_per_atom": -0.57, "structure_is_from": "the Materials Project"}], "energy_above_that_mixture_meV_per_atom": 212}, "structure": {"cell": {"a": 3.668, "b": 6.701, "c": 6.993, "alpha": 77.53, "beta": 84.22, "gamma": 84.1}, "sites": [["Fe", "1a", 0, 0, 0], ["S", "2i", 0.0547, 0.757, 0.5738], ["S", "2i", 0.1414, 0.2638, 0.693], ["S", "2i", 0.1706, 0.4828, 0.2332], ["F", "2i", 0.4309, 0.8471, 0.9284]], "relaxed_in": "r²SCAN+rVV10", "before_relaxation": {"source": "a calculated one from the Alexandria database", "space_group": "P-1", "cell": {"a": 3.769, "b": 7.238, "c": 7.279, "alpha": 74.94, "beta": 84.75, "gamma": 83.39}, "sites": [["Fe", "1a", 0, 0, 0], ["S", "2i", 0.0483, 0.7466, 0.5473], ["S", "2i", 0.1463, 0.2865, 0.7009], ["S", "2i", 0.1625, 0.472, 0.2458], ["F", "2i", 0.4296, 0.8672, 0.9127]]}}, "notes_on_the_results": {"notes": ["DFT reaches this structure both by itself and after a learned potential has taken the relaxation's first steps. Its relaxation looked for no distortion of lower symmetry, except any that an order of spins or orbitals brings. A separate calculation of its harmonic phonons, in the same method, gave an imaginary mode. That may mean that the crystal would distort at 0 K, but in a metal or a magnet it can also be only an error of that calculation. These values are for the structure as given.", "Through its 2 S and 4 F, Fe shares edges with 2 Fe.", "The strongest bonds, judged by their lengths, form chains, and the shortest contact between those is Fe–F at 2.56 Å.", "The formation energy is relative to ferromagnetic bcc Fe, orthorhombic S₈ and F₂ molecules.", "The FeS₂ in the mixture lies 7 meV per atom below its usual form, which is in space group Pa-3 (COD 7700358)."]}, "run_times": {"relaxation_and_ground_state": ["The learned potential PET-OMat, first guess at the structure, which DFT may not use (9 atoms): 10 s on 4 vCPUs (Intel Xeon).", "r²SCAN+rVV10 single point, 7 runs (9 atoms): from 7 s (48 k-points, light settings) to 13 s (60 k-points, spin-polarised) on 4 vCPUs (AMD EPYC), summing to 72 s.", "r²SCAN+rVV10 single point, 14 runs (spin-polarised, light settings): from 5 s (18 atoms, 24 k-points) to 13 s (18 atoms, 96 k-points) on 16 vCPUs (AMD EPYC), summing to 1.9 min.", "r²SCAN+rVV10 relaxation, 7 runs (spin-polarised): from 8 s (9 atoms, 48 k-points, 2 steps) to 48 s (18 atoms, 5×5×5 k-mesh, 7 steps) on 16 vCPUs (AMD EPYC), summing to 2.1 min.", "r²SCAN+rVV10 single point with band energies, 2 runs (18 atoms, 5×5×5 k-mesh, spin-polarised): 20 s (bands at 30 k-points) and 28 s (bands at 126 k-points) on 16 vCPUs (AMD EPYC).", "Together these used 84 vCPU-minutes."]}}